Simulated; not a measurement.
{"formula": "Zr2IrPt3Si4", "space_group": "P-4m2", "property": "optical response and colour of a metal", "method": {"name": "r²SCAN", "program": "dft", "known_error": "In our tests on 21 metals, its reflectance near 633 nm missed the measured one by 4 percentage points in the median, but by 19 to 28 in copper, TiN and AuAl₂, and in an earlier test by 38 in VN."}, "notes": ["The spectrum is that of independent particles, without local fields or spin–orbit coupling. The free electrons' damping isn't calculated, but taken as 0.1 eV. The transitions between bands are smeared by 0.1 eV, and their lifetimes, which would smooth peaks and dips, are left out.", "A reflectance is a flat surface's at normal incidence, and the colour is that of its mirror reflection in daylight. They and ε are means over polarisations. The film is free-standing and has that mean ε, and the sunlight is AM1.5G. The sphere is far smaller than the wavelength, and a value for a range is a mean over photon energy.", "The lowest plasmon is taken as the first energy at which ε₁ rises through zero with an ε₂ under 2, or under 5 if that zero is sharp. The strongest peak of energy loss can lie far higher. Over 8 eV ε₁ often grazes zero, so the plasmon can be many eV wide, and another zero could have counted. Its energy hasn't been tested against measurement."], "values": {"unscreened_plasma_energy_of_free_electrons_eV": 2.53, "least_unscreened_plasma_energy_over_polarisations_eV": 1.9, "polarisation_of_plasmon_and_onset": "across c", "lowest_plasmon_eV": 20.67, "interband_onset_eV": null, "reflectance_percent": {"450 nm": 53, "550 nm": 52, "633 nm": 51, "650 nm": 51}, "permittivity_at_633_nm": {"ε1": 14, "ε2": 23}, "interband_ε2": {"0.5 eV": 10, "0.75 eV": 18, "1 eV": 21, "1.25 eV": 22, "1.5 eV": 24, "2 eV": 24, "3 eV": 17, "5 eV": 9.2}, "colour_CIELAB": {"L*": 77, "a*": 0, "b*": -1, "C*": 1}, "sunlight_absorbed_by_an_opaque_piece_percent": 49, "daylight_through_a_10_nm_film_percent": 18, "width_of_hyperbolic_range_eV": 0.0, "absorption_of_a_small_sphere_in_water_um2_per_um3": {"400 to 700 nm": 10, "700 to 1350 nm": 3.2}, "mean_interband_ε2_from_800_to_2500_nm": 20}, "structure": {"cell": {"a": 3.878, "c": 10.614}, "sites": [["Zr", "2g", 0, 0.5, 0.2237], ["Ir", "1a", 0, 0, 0], ["Pt", "1b", 0.5, 0.5, 0], ["Pt", "2g", 0, 0.5, 0.6383], ["Si", "1c", 0.5, 0.5, 0.5], ["Si", "1d", 0, 0, 0.5], ["Si", "2g", 0, 0.5, 0.8595]], "relaxed_in": "r²SCAN", "starting_structure": "a calculated one from the Alexandria database"}, "ground_state": {"method": "r²SCAN", "program": "dft", "energy_above_hull_meV_per_atom": 40, "magnetic_order": "none"}, "notes_on_the_results": {"notes": ["The free electrons' plasma energy is 2.53 eV (2.8 across c and 1.9 along c). The plasmon is given for light polarised across c, where the crystal conducts best. That polarisation's ε₁ first rises through zero at 0.51 eV, but with an ε₂ of 13 that is too damped to count as a plasmon. The lowest zero that is sharp, or has little loss, is the plasmon at 20.67 eV.", "Up to 8 eV, the mean ε₂ of the transitions between bands has a local peak of 25 at 1.5 eV. For light polarised across c, the ε₂ of the transitions between bands is already over 1 at 0.3 eV, the lowest energy that is looked at, so no onset is given. A clear window, in which it stays under 1 just above the plasmon, is looked for only where the plasmon lies under 5 eV.", "The absorption of a small sphere of it in water has no strong, clear peak between 0.5 and 5 eV, but rises to 45 μm² per μm³ by 5 eV. The sphere's plasmon needs ε₁ near −3.5 and a small ε₂.", "From 3.84 eV to 4.55 eV, ε₁ is negative for one polarisation and positive for another, and that is the widest of several such stretches. But to count as hyperbolic it has to be larger in size than ε₂ in both, and no such range is 0.05 eV wide. Within that stretch it comes nearest at 4.24 eV, where ε is −1.7 + 11i across c and 2.6 + 11i along c."]}, "run_times": {"this_property": ["r²SCAN single point with independent-particle optics (10 atoms, 384 k-points, 192-point k-mesh for the optics, 135 bands, k·p interpolation between the k-points): 79 s on 4 vCPUs (AMD EPYC)."]}}